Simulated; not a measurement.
{"formula": "K2ThCl6", "space_group": "P2_1/c", "property": "electric field gradients and quadrupole couplings", "method": {"name": "r²SCAN+rVV10", "program": "dft", "known_error": "In our tests on 74 crystals, 83 quadrupole couplings of various elements lay typically 10% from the measured ones, and within 25% four times in five, though small ones can be far off."}, "notes": ["The gradients are for atoms at rest. Vzz is the tensor's principal value of largest size. A coupling is the size of eQVzz/h, for the isotope's tabulated quadrupole moment Q (Stone, IAEA, INDC(NDS)-0833, 2021). A site's number counts its element's sites in the structure's order.", "Spin–orbit coupling is left out, which can move the gradients at and beside Th. In our tests it moved some heavy elements' by next to nothing, and Bi's in Bi₂Se₃ by over half.", "We haven't compared a gradient at Th with measurement, so the known error doesn't cover it.", "The remaining notes are on the crystal's structure and ground state.", "The gap of a halide in r²SCAN+rVV10 is typically 25 to 35% too narrow, by our tests."], "caution": "Some of these results are doubtful; see the notes after them.", "structure": {"cell": {"a": 7.026, "b": 8.047, "c": 11.809, "beta": 122.59}, "sites": [["K", "4e", 0.2843, 0.0922, 0.7441], ["Th", "2a", 0, 0, 0], ["Cl", "4e", 0.141, 0.0381, 0.2589], ["Cl", "4e", 0.2234, 0.7101, 0.0556], ["Cl", "4e", 0.3691, 0.169, 0.0511]], "relaxed_in": "r²SCAN+rVV10", "starting_structure": "a guess, made by putting other elements into another crystal's structure, and relaxing or resizing it with learned potentials"}, "values": {"sites": {"K": {"Vzz_1e21_V_per_m2": -0.65, "asymmetry": 0.1, "isotope": "39K", "quadrupole_coupling_size_MHz": 0.949, "highest_NQR_line_MHz": 0.475}, "Th": {"Vzz_1e21_V_per_m2": -5.29, "asymmetry": 0.83, "isotope": "229Th", "quadrupole_coupling_size_MHz": 398, "highest_NQR_line_MHz": 108}, "Cl1": {"Vzz_1e21_V_per_m2": -1.46, "asymmetry": 0.88, "Vzz_axis": "at 85° to its shortest bond (to Th)", "isotope": "35Cl", "quadrupole_coupling_size_MHz": 2.87, "highest_NQR_line_MHz": 1.61}, "Cl2": {"Vzz_1e21_V_per_m2": -2.71, "asymmetry": 0.73, "Vzz_axis": "at 79° to its shortest bond (to Th)", "isotope": "35Cl", "quadrupole_coupling_size_MHz": 5.35, "highest_NQR_line_MHz": 2.9}, "Cl3": {"Vzz_1e21_V_per_m2": 1.42, "asymmetry": 0.92, "Vzz_axis": "towards a neighbouring Th", "isotope": "35Cl", "quadrupole_coupling_size_MHz": 2.81, "highest_NQR_line_MHz": 1.59}}}, "ground_state": {"method": "r²SCAN+rVV10", "program": "dft", "energy_above_hull_meV_per_atom": 49, "magnetic_order": "none"}, "notes_on_the_results": {"notes": ["By Löwdin's projections, Cl1's p orbital along the axis of Vzz holds 1.86 electrons, and the two across it 1.81 each on average; Cl2's p orbital along the axis of Vzz holds 1.87 electrons, and the two across it 1.82 each on average; Cl3's p orbital along the axis of Vzz holds 1.78 electrons, and the two across it 1.86 each on average. These counts move charge from anions to cations, so they compare only between sites with like neighbours, and to about 0.03 electron. In our tests an imbalance of under 0.2 electron followed the gradient poorly.", "Where the asymmetry is near 1, Vzz's sign and axis say little.", "The remaining notes are on the crystal's structure and ground state.", "The crystal's relaxation moved far from the starting structure.", "The crystal lies 49 meV per atom above another structure of this formula, one from our own calculations in space group P3."]}, "run_times": {"this_property": ["r²SCAN+rVV10 single point with electric field gradients (18 atoms, 72 k-points): 15 s on 16 vCPUs (Intel Xeon).", "r²SCAN+rVV10 single point (18 atoms, 72 k-points): 25 s on 16 vCPUs (Intel Xeon).", "Together these used 11 vCPU-minutes."]}}